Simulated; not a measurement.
{"formula": "SrPd3O4", "space_group": "Pm-3n", "property": "pair of antisites", "of": {"defect": "Pd and Sr on each other's sites", "charge": 0}, "method": {"name": "r²SCAN supercell, relaxed in a fixed cell", "program": "dft", "known_error": "It wasn't checked against measurement; in our tests larger cells changed it by up to 0.52 eV, and may change it by more where the two atoms aren't neighbours or leave their sites."}, "notes": ["Two nearby atoms of unlike elements, from among Pd and Sr, were exchanged in a supercell of 64 atoms that repeats every 10.1 Å, and all atoms were relaxed in the fixed cell."], "caution": "The crystal's structure or ground state is in some doubt; see the notes after the results.", "values": {"energy_to_exchange_two_nearby_atoms_eV": 4.55}, "structure": {"cell": {"a": 5.844}, "sites": [["Sr", "2a", 0, 0, 0], ["Pd", "6c", 0.25, 0, 0.5], ["O", "8e", 0.25, 0.25, 0.25]], "relaxed_in": "r²SCAN", "starting_structure": "a measured one from the Crystallography Open Database"}, "ground_state": {"method": "r²SCAN", "program": "dft", "energy_above_hull_meV_per_atom": 0, "magnetic_order": "none"}, "notes_on_the_results": {"notes": ["The pair is Pd–Sr (3.27 Å), whose exchange takes 4.55 eV.", "The mean distance to the atoms that were nearest to each site goes from 2.07 to 2.33 Å with Sr on Pd's site (4 O) and from 2.53 to 2.40 Å with Pd on Sr's site (8 O, which end at 2.14 to 2.66 Å). Those atoms are each site's nearest before the swap, and needn't be so afterwards. The distances that shorten by 0.4 Å or more, to under 3.6 Å, are 2 O–Pd from 3.58 to 3.08 Å and 2 O–O from 4.13 to 3.32 Å.", "A learned potential (PET-OMat) gave DFT its first guess, and found no other low minimum by pushing the atoms around this pair, leaving aside any in which it goes back.", "The remaining notes are on the crystal's structure and ground state.", "The ground state's bands, in r²SCAN, touch or overlap only slightly, and that functional can close a real gap."]}, "run_times": {"this_property": ["The learned potential PET-OMat, relaxations of a supercell with an antisite pair (64 atoms, 1 defect position): 33 s on 16 vCPUs (Intel Xeon).", "r²SCAN relaxation in a fixed cell, 2 runs (64 atoms, 3×3×3 k-mesh): 56 s (5 steps) and 82 s (6 steps) on 16 vCPUs (AMD EPYC).", "r²SCAN single point, 3 runs (64 atoms): from 97 s (3×3×3 k-mesh, spin-polarised) to 4.1 min (6×6×6 k-mesh) on 16 vCPUs (AMD EPYC), summing to 7.4 min.", "r²SCAN single point, 2 runs (16 atoms): 7 s (108 k-points) and 18 s (864 k-points) on 4 vCPUs (AMD EPYC).", "Together these used 2.8 vCPU-hours.", "Its runs, timed or not, include those on the perfect crystal."]}}